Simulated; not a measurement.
{"formula": "Ba2ZrTiO6", "space_group": "Fm-3m", "property": "point defect", "of": {"defect": "interstitial H"}, "method": {"name": "r²SCAN supercell at one k-point, searched from several starting structures in PBEsol, relaxed in VASP, given its energies by single points in our DFT code, corrected for its size, and set against HSE06's band edges", "program": "VASP 6.6.1 for the supercells' structures, with our DFT code for their energies, our DFT code for the band edges and the permittivity, and pydefect 0.10.1 for the correction", "known_error": "This sort of defect wasn't checked systematically, but donors' levels deeper than 0.1 eV were 0.4 eV from measured ones on average, and anion vacancies' 0.6 eV; formation energies were 0.5 eV off for Schottky and Frenkel pairs, nearly all in halides, and a like calculation of neutral oxygen vacancies was 0.8 eV off. All those tests but the oxygen vacancies' had VASP's energies for the supercells, and not our DFT code's. The cells weren't relaxed again in our DFT code, which would usually change the energies only slightly. A capture's relaxation and emission peak are more sensitive to that."}, "notes": ["Charges from +1 to −1 were calculated, in a supercell of 60 atoms whose images lie 10.0 Å apart. There, at one mean-value k-point, away from Γ, VASP relaxed nine defect structures with PBEsol, and then, with r²SCAN, the best at each charge that the defect held. A relaxation stops, often at its first step in the second functional, once it is predicted to gain under 4 meV more in the first or 8 meV in the second, and that gain is counted. One that runs out of steps may have up to 50 meV left. The size correction (after Kumagai and Oba) uses a static permittivity of 130.", "Only its likeliest places were calculated, so a lower one may have been missed. Only the nearest neighbours are listed, so longer bonds may be left out. In such a compound of Ti, HSE06's gap may be too wide as well as too narrow, and the levels' depths err with it. The edges' error also passes into the formation energies of charged states, and of those with a shallow or localised carrier.", "The remaining notes are on the crystal's structure and ground state.", "The gap in r²SCAN is typically 20 to 30% too narrow, by our tests."], "structure": {"cell": {"a": 8.191}, "sites": [["Ba", "8c", 0.25, 0.25, 0.25], ["Zr", "4a", 0, 0, 0], ["Ti", "4b", 0.5, 0.5, 0.5], ["O", "24e", 0.2573, 0, 0]], "relaxed_in": "r²SCAN", "starting_structure": "a calculated one from the Open Quantum Materials Database"}, "values": {"host_band_gap_eV": 3.87, "stable_charges": [1, 0], "further_charges_may_be_stable": true, "transition_levels": [{"charges": "+1/0", "above_valence_band_eV": 3.71, "below_conduction_band_eV": 0.16, "kind": "electron localised at the defect"}], "formation_energy_with_fermi_level_at_valence_band_top_eV": {"+1": -1.47, "0": 2.24, "-1": 6.59}, "formation_energy_with_fermi_level_in_mid_gap_eV": 0.47, "growth_for_these_energies": {"favours_the_defect": "most", "chemical_potentials_from_elements_at_0_K_eV": {"H": -0.71}, "in_equilibrium_with": ["H₂ gas at 1000 K and 1 bar"]}, "unpaired_electrons": {"+1": 0, "0": 1}, "capture_of_a_carrier": {"charge_before": 0, "captures": "hole", "zero_phonon_line_eV": 3.71, "relaxation_energy_eV": 0.75, "mean_phonon_energy_meV": 86, "huang_rhys_factor": 8.7, "classical_barrier_to_nonradiative_capture_eV": 2.88, "emission_peak_if_radiative_eV": 2.95, "emission_width_at_300_K_eV": 0.62}}, "ground_state": {"method": "r²SCAN", "program": "our DFT code", "energy_above_hull_meV_per_atom": 1, "magnetic_order": "none"}, "notes_on_the_results": {"notes": ["Aligned by the mean electrostatic potential, HSE06's valence-band top lies 0.72 eV below r²SCAN's, and its conduction-band bottom 0.39 eV above r²SCAN's, whose gap is 2.76 eV with the supercell's settings. Unless it is said below, a deep level stays put while those edges move, so its depth changes by that edge's shift.", "The formation energies and levels are from single points in our DFT code with r²SCAN, at the same k-point, on the structures that VASP relaxed: the perfect cell's and the defect's at charges of +1 and −1, and also as the trapped electron distorts it. The elements' energies are our DFT code's too, as the chemical potentials are. The structures, the spins, the orbitals that decide which states count and the relaxation that follows a capture are VASP's. So are r²SCAN's own gap and band edges above, and the energy by which the perfect crystal traps a carrier, which therefore compares only roughly with the energies here.", "At the level (+1/0) the electron is localised on a single Ti (one with 6 O neighbours). Its energy is taken from the orbital that it fills, in the distorted cell with that orbital empty, since r²SCAN would spread it out, and moves with the conduction-band bottom from r²SCAN to HSE06. It isn't known whether the defect can turn negative, since no starting structure put a second electron into the first one's distortion.", "At a charge of +1, it has 1 O at 0.99 Å. At a charge of 0 the defect has the localised electron. 78% of its orbital is on one Ti. The Ti's 6 bonds to O, of 1.83 to 2.19 Å, change by between −0.01 and +0.11 Å.", "At a charge of −1 it or the atoms near it can rearrange, but the best such structure that was found misses being stable by 0.49 eV where it comes nearest: it has 1 Zr at 1.85 Å, 2 O at 2.04 Å and 2 Ba at 2.34 Å.", "At a charge of 0 the defect can capture a hole from the valence-band top, which frees 3.71 eV. The atoms then move, by 1.1 amu^½ Å in mass-weighted distance, and give 0.75 eV to phonons, so the emission peaks at 2.95 eV. Of that relaxation, 0.34 eV is the correction for the cell's size, mostly for the ions' polarisation beyond it. The motion and its forces are only those within the cell. By the forces that set off that motion, the phonons' mean energy is 86 meV, and so the Huang–Rhys factor is 8.7. That makes the band 0.60 eV wide at half its height in the cold, and 0.62 eV at 300 K. The two states' parabolas cross 2.9 eV up, which is the classical barrier to capture without light. Any error in HSE06's gap passes into these energies. Stiff modes rule the phonons' mean energy, so the Huang–Rhys factor is a lower bound. The hole is taken from its band's edge, though by this method it first traps itself in this crystal, by 0.27 eV, which would lower the zero-phonon line by as much. In our tests in GaN, this method's emission peaks were 0.15 to 0.9 eV too low.", "H₂ is taken as no richer than at 1000 K and 1 bar, and all else is at 0 K. Steam and hydrogen's other gaseous compounds are counted only as solids at 0 K, so in a crystal that hydrogen reduces easily the true formation energy is higher. With the Fermi level less than 1.47 eV above the valence-band top its energy is below zero, so it would form until it had pushed the Fermi level back."]}, "run_times": {"this_property": ["Our DFT code, r²SCAN single point, 5 runs: from 6 s (10 atoms, 4×4×4 k-mesh) to 34 s (61 atoms, 1 k-point, charged cell) on 4 vCPUs, summing to 2.0 min.", "Our DFT code, HSE06 single point (10 atoms, 4×4×4 k-mesh): 10 s on 16 vCPUs (AMD EPYC).", "Our DFT code, r²SCAN single point with band energies, 2 runs (10 atoms, 5×5×5 k-mesh): 5 s (bands at 4 k-points) and 7 s (bands at 16 k-points) on 4 vCPUs.", "Our DFT code, r²SCAN DFPT Γ-point phonons, permittivity and Born charges with their ground state (10 atoms, 5×5×5 k-mesh, further k-points of its own for the field's response): 14 s on 16 vCPUs (AMD EPYC).", "pydefect, finite-size charge corrections, 13 runs: 2 to 4 s each on 4 vCPUs, summing to 32 s.", "Its runs, timed or not, include those on the perfect crystal, and any on an element, but not those behind its hull of competing phases."]}}